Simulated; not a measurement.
{"reaction": "[GaMe2Cl]2 → 2 GaMe2Cl", "what": "Splitting the dimer of chlorodimethylgallium, in the gas", "ligands": {"Me": "methyl"}, "about": "Each species is calculated as one uncharged molecule in vacuum, in its lowest form found, whatever its form in a real solid, liquid or vapour. Molecules are chosen to fill series, and some have never been made.", "series": ["Splitting the dimer of MMe2Cl, in the gas", "Splitting the dimer of GaMe2Z, in the gas"], "method": {"program": "The DFT code, in Gaussian basis sets, with all electrons and scalar relativity (X2C).", "structures": "Shapes, conformers and spins were searched with the learned potential OrbMol-v2. The lowest few of each spin were then relaxed in PBE0-D3(BJ), which also gave the harmonic vibrations. That used x2c-TZVPPall on C and H, and the energies' basis on other atoms.", "energies": "Single points on those structures, each with a search for lower electronic states, in x2c-TZVPPall (quadruple zeta from K on) with added diffuse functions, and with no counterpoise correction. Open shells are unrestricted, and so is a singlet where that lowers it. Each species has the spin that is lowest in ωB97M-V, which is the main method. ωB97M(2) is a double hybrid.", "CCSD(T)": "On restricted Hartree–Fock orbitals, in x2c-TZVPPall, plus MP2's change on going to x2c-QZVPPall with added diffuse functions. Hf to Hg instead have cc-pwCVTZ-PP and cc-pwCVQZ-PP, with core potentials. The valence is correlated, with any shells just under it, and the rest is frozen. It isn't extrapolated to a complete basis.", "thermal_terms": "An ideal gas at 1 bar, of rigid rotors with PBE0-D3(BJ)'s unscaled harmonic vibrations. The entropy of modes under about 100 cm⁻¹ is damped by Grimme's formula. Only one conformer counts, so entropies and free energies of floppy molecules are rough. All the methods share these terms, and the spin–orbit shift.", "charges_and_bond_orders": "Intrinsic charges and spin populations come from the DFT code's own form of intrinsic atomic orbitals, and bond orders are Wiberg–Mayer indices in similar orbitals.", "spin_orbit_coupling": "Only degenerate radicals' first-order lowering is counted, from their PBE0 orbitals, or for a free atom from the DFT code's built-in PBE atom."}, "check_against_measurements": "On 20 measured enthalpies of splitting dimers (halides of Li, Na, K, Al, Ga, In, Sn and Fe, and Al2Me6), ωB97M-V is off by a mean of 5 kJ/mol (3.1%), and passes the marks that were set beforehand. Its changes between like molecules are 14% off, and 28 of the 28 clear ones have the right sign. The other methods' mean errors are PBE0-D3(BJ) 3.7%, r²SCAN-D4 3.7%, ωB97M(2) 2.9%, CCSD(T) 1.5% on 12. CCSD(T)'s leaves out 2 cases with a free Cu atom or opposed spins, withheld by a rule made after this check showed that such values can be far off.", "check_of_the_search": "Of 139 random reactions that were searched again, with 2.5 times the effort and other random starts, 0 of 263 species and 2 of 32 saddles came out over 4 kJ/mol lower. The largest fall in a barrier was 41 kJ/mol (13%). The reaction enthalpies moved by a mean of 0.1 kJ/mol (0.04%). That leaves out 1 whose repeat hadn't ended.", "products_less_reactants": {"enthalpy_at_298_K_kJ_per_mol": {"ωB97M-V": 107.7, "PBE0-D3(BJ)": 107.7, "r²SCAN-D4": 110.8, "ωB97M(2)": 108.5, "CCSD(T)": 108.4}, "agreement": "The 5 values agree on its sign. They span 3 kJ/mol, or 3% of ωB97M-V's.", "its_parts_kJ_per_mol": {"ωB97M-V electronic energy": 113.5, "spin–orbit shift": 0.0, "PBE0-D3(BJ) zero-point energy": -5.2, "heating to 298 K": -0.7}, "PBE0-D3(BJ)_entropy_at_298_K_J_per_mol_K": 181, "ωB97M-V_Gibbs_energy_at_1_bar_kJ_per_mol": {"298 K": 54, "500 K": 17, "700 K": -19}, "D3(BJ)_dispersion's_part_of_PBE0's_value_kJ_per_mol": 19.5}, "ceilings_on_the_rate": {"method": "A rough ceiling, as no path was searched: the equilibrium constant, times the rate at which the two products would rejoin if every collision of hard spheres 5 Å across did so, and at most kT/h. A barrier to rejoining, a change of spin or the need to line up makes the real rate lower, perhaps by powers of ten. It's the forward rate alone, in the high-pressure limit, so a small molecule at a reactor's pressure can be far slower, and a surface far faster. The rates aren't checked against measurements, and an error of 10 kJ/mol changes one 8-fold at 300 °C. The methods share their entropies, whose error can be tenfold too, and isn't in the spread.", "200 °C": {"log10_of_the_rate_per_s": {"ωB97M-V": 7.0, "PBE0-D3(BJ)": 7.0, "r²SCAN-D4": 6.6, "ωB97M(2)": 6.9, "CCSD(T)": 6.9}, "spread_across_methods_in_powers_of_ten": 0.4, "in_ωB97M-V": {"set_by": "the products' parting", "ΔH_kJ_per_mol": 105, "log10_of_the_prefactor_of_exp(−ΔH/RT)_per_s": 18.6}}, "300 °C": {"log10_of_the_rate_per_s": {"ωB97M-V": 9.0, "PBE0-D3(BJ)": 9.0, "r²SCAN-D4": 8.7, "ωB97M(2)": 8.9, "CCSD(T)": 8.9}, "spread_across_methods_in_powers_of_ten": 0.3, "in_ωB97M-V": {"set_by": "the products' parting", "ΔH_kJ_per_mol": 103, "log10_of_the_prefactor_of_exp(−ΔH/RT)_per_s": 18.4}}, "400 °C": {"log10_of_the_rate_per_s": {"ωB97M-V": 10.4, "PBE0-D3(BJ)": 10.4, "r²SCAN-D4": 10.1, "ωB97M(2)": 10.3, "CCSD(T)": 10.3}, "spread_across_methods_in_powers_of_ten": 0.2, "in_ωB97M-V": {"set_by": "the products' parting", "ΔH_kJ_per_mol": 102, "log10_of_the_prefactor_of_exp(−ΔH/RT)_per_s": 18.3}}}, "species": [{"species": "[GaMe2Cl]2", "name": "chlorodimethylgallium dimer", "formula": "C4H12Cl2Ga2", "spin": "singlet", "starts_relaxed": {"by the learned potential": 48, "by DFT, until clearly higher": 2}, "in_PBE0-D3(BJ)": {"bonds_to_the_centre": [{"ligand": "Me", "count": 4, "distances_Å": {"Ga–C": 1.942}, "bond_order": 0.89, "relaxed_force_constant_N_per_m": 246, "ligand's_intrinsic_charge_e": -0.27}, {"ligand": "Cl", "count": 2, "binds": "bridging", "distances_Å": {"Ga–Cl": [2.388, 2.388]}, "sum_of_those_bonds'_orders": 1.05, "ligand's_intrinsic_charge_e": -0.29}], "angles_degrees": {"C–Ga–C": [136], "C–Ga–Cl": [105], "Cl–Ga–Cl": [90]}, "distance_between_the_centres_Å": 3.366, "bond_order_between_the_centres": 0.04, "centre's_charge_e": {"intrinsic": 0.83, "Bader": 1.41}, "dipole_moment_D": 0.01, "highest_filled_level_eV": -7.68, "orbital_gap_eV": 7.24, "zero_point_energy_kJ_per_mol": 387.3, "entropy_at_298_K_J_per_mol_K": 531, "strongest_harmonic_infrared_bands_[cm⁻¹,km/mol]": [[252, 121], [260, 59], [624, 52], [778, 234], [1234, 42]], "atoms_Å": "Ga 0.000 0.000 0.000; C -0.364 0.443 -1.855; H -1.088 1.257 -1.916; H -0.772 -0.424 -2.379; H 0.555 0.752 -2.352; C -1.041 -0.618 1.519; H -1.514 -1.576 1.293; H -1.820 0.104 1.765; H -0.393 -0.744 2.386; Cl 1.319 1.808 0.833; Ga 3.253 0.408 0.762; C 3.635 -0.031 2.615; H 4.358 -0.847 2.672; H 4.049 0.835 3.134; H 2.720 -0.338 3.120; C 4.277 1.025 -0.768; H 4.752 1.982 -0.546; H 5.054 0.302 -1.021; H 3.622 1.151 -1.629; Cl 1.930 -1.405 -0.056"}}, {"species": "GaMe2Cl", "name": "chlorodimethylgallium", "formula": "C2H6ClGa", "spin": "singlet", "starts_relaxed": {"by the learned potential": 16, "by DFT, until clearly higher": 1}, "in_PBE0-D3(BJ)": {"bonds_to_the_centre": [{"ligand": "Me", "count": 2, "distances_Å": {"Ga–C": 1.942}, "bond_order": 0.88, "relaxed_force_constant_N_per_m": 244, "ligand's_intrinsic_charge_e": -0.28}, {"ligand": "Cl", "count": 1, "distances_Å": {"Ga–Cl": 2.169}, "bond_order": 0.94, "relaxed_force_constant_N_per_m": 205, "ligand's_intrinsic_charge_e": -0.37}], "angles_degrees": {"C–Ga–C": [133], "C–Ga–Cl": [113]}, "centre's_charge_e": {"intrinsic": 0.92, "Bader": 1.39}, "dipole_moment_D": 2.95, "highest_filled_level_eV": -7.84, "orbital_gap_eV": 6.94, "zero_point_energy_kJ_per_mol": 191.0, "entropy_at_298_K_J_per_mol_K": 356, "strongest_harmonic_infrared_bands_[cm⁻¹,km/mol]": [[383, 60], [619, 42], [750, 32], [786, 71], [1230, 17]], "atoms_Å": "Ga 0.000 0.000 0.000; C 0.459 -0.712 -1.748; H -0.442 -0.772 -2.360; H 1.148 -0.028 -2.246; H 0.916 -1.699 -1.684; C 0.182 -0.686 1.807; H 0.639 -1.675 1.826; H -0.803 -0.737 2.275; H 0.790 0.001 2.398; Cl -0.910 1.967 -0.086"}}], "notes_on_the_results": {"remarks": ["The dimer is bridged by 2 Cl."]}, "run_times": ["search over shapes, conformers and spins, with the learned potential OrbMol-v2, 2 runs (10 to 20 atoms): 26 to 114 s each on 4 vCPUs (AMD EPYC).", "PBE0-D3(BJ) relaxations and vibrations, in the DFT code (20 atoms): 448 s on 8 vCPUs (AMD EPYC).", "single points in four functionals, with PBE0's charges and bond orders, in the DFT code (20 atoms): 139 s on 8 vCPUs (AMD EPYC).", "PBE0-D3(BJ) relaxations and vibrations, in the DFT code (10 atoms): 94 s on 4 vCPUs (AMD EPYC).", "single points in four functionals, with PBE0's charges and bond orders, in the DFT code (10 atoms): 62 s on 4 vCPUs (AMD EPYC).", "CCSD(T) in a triple-zeta basis, and MP2 in a quadruple-zeta one, in the DFT code (20 atoms): 463 s on 32 vCPUs (AMD EPYC).", "CCSD(T) in a triple-zeta basis, and MP2 in a quadruple-zeta one, in the DFT code (10 atoms): 34 s on 8 vCPUs (AMD EPYC)."]}